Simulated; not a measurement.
{"formula": "RbVBr3", "space_group": "P6_3cm", "property": "lattice thermal conductivity", "of": {"temperature_K": 600}, "method": {"name": "the phonons' Boltzmann equation with three-phonon, four-phonon and isotope scattering but none by spins, and wave-like tunnelling between branches, on forces from r²SCAN+U+rVV10", "program": "The DFT code, phono3py 4.13 and FourPhonon 1.3, with our own scripts for the force constants", "known_error": "In our tests near 300 K, some in PBEsol, crystals that were too anharmonic for this method or had imaginary modes came out at 0.3 to 4 times the measured value."}, "notes": ["An element's sites are numbered in the order in which the structure lists them.", "Wavevectors q are in the reciprocal axes of the conventional cell.", "The remaining notes are on the crystal's structure and ground state.", "In our tests on five chlorides and bromides, the gap in r²SCAN with a U was up to 1.5 eV too narrow.", "r²SCAN+U+rVV10 can choose the wrong magnetic order, or give one to a crystal that really has none."], "caution": "Some of these results are doubtful; see the notes after them.", "structure": {"cell": {"a": 12.774, "c": 6.287}, "sites": [["Rb", "6c", 0.3342, 0, 0], ["V", "2a", 0, 0, 0.2056], ["V", "4b", "1/3", "2/3", 0.2742], ["Br", "6c", 0.1656, 0, 0.455], ["Br", "12d", 0.1679, 0.5008, 0.5245]], "relaxed_in": "r²SCAN+U+rVV10 (U = 1 eV on V)", "starting_structure": "a measured one from the Crystallography Open Database"}, "values": {"conductivity_W_per_m_K": null}, "ground_state": {"method": "r²SCAN+U+rVV10", "program": "dft", "energy_above_hull_meV_per_atom": 0, "magnetic_order": "antiferromagnetic"}, "notes_on_the_results": {"notes": ["The conductivity isn't settled, since in displacements as large as thermal motion's at 600 K the cubic forces are 35.2% of the harmonic ones, and we trust force constants of the lattice at rest only up to 30%. The fitted force constants give no imaginary phonon.", "Its phonons' widths are on average 19.4% of their frequencies, counting none as over 100%, where we trust this perturbation theory only up to 8%. Without four-phonon scattering, whose calculated rates are unsure once they are so high, the mean width would be 11.1%. The solution itself came to 0.34 W/(m K), as a mean over directions. That and the figures below may be far off, and count as no values. In our tests, crystals that were too anharmonic mostly came out at 0.4 to 0.9 times their measured conductivities, but CuI at 4 times. The force constants were fitted to the forces in 48 randomly displaced supercells, with Born charges found by perturbation theory with PBEsol+U, on the crystal as relaxed in that, with a U of 2.4 eV on V.", "By direction, the solution came to 0.19 W/(m K) in the plane of a and b, and 0.63 along c.", "The forces are those of the antiferromagnetic state that was calculated, at 0 K. Its spins then have less symmetry than the crystal, so the fit averages the force constants over their domains, and misses the harmonic forces by 0.5%. Heat that the spins carry is left out, and so is their scattering of phonons. That scattering would lower the lattice's part, above all where the spins are disordered. In our test at 300 K, MnF₂, MnO and MnTe, and NiO and Fe₂O₃ with a U, came out at 0.7 to 1.4 times their measured conductivities, but Cr₂O₃ at 3.4 times.", "The heat capacity is 1.39 MJ/(m³ K). In displacements as large as classical thermal motion's, the cubic forces are 35% of the harmonic ones. The strongest bonds set that figure, which says little of a loosely held atom. Over all the modes, most of which carry little heat, the phonons' widths are on average 19.4% of their frequencies, and would be 11.1% without four-phonon scattering. Four-phonon collisions make 34% of the scattering of those that carry the heat.", "Half of the heat is carried by phonons below 75 cm⁻¹, and nine tenths below 226, in a spectrum that reaches 259 and whose widest gap runs from 171 to 208. Half is carried by free paths of over 0.86 nm, in modes that hold 5.2% of the heat capacity. Half is carried by phonons that are faster than 1.3 km/s, and half by those that live longer than 0.68 ps. These medians follow whichever modes still carry the heat, so more scattering can raise them. Those figures are of the mean over directions. In the worst one, half of the heat is carried by modes that hold 0.33% of the heat capacity, and the carriers' velocities have a median component that way of 1.3 km/s, and their lifetimes a median of 1.2 ps. In the best, those are 6.5%, 1.2 km/s and 0.63 ps.", "By frequency, in steps of 25 cm⁻¹ from zero, the shares of the heat are 30, 13, 7, 12, 10, 6, 3, 0, 8 and 10%, with 1% above 250. By branch, counted from the lowest at each wavevector, the first 6 carry 8, 9, 9, 5, 4 and 2%, and the other 84 together 63%.", "These are the 8 modes with the largest shares of the heat on this mesh of 225 wavevectors, each with its number of equivalent wavevectors, its frequency, speed and lifetime, and their joint share: branch 3 at q = (1/5, 0, 0), ×6, 10 cm⁻¹, 1.7 km/s, 8.5 ps, 2.9%; branch 1 at q = (1/5, 0, 1/9), ×12, 11 cm⁻¹, 1.6 km/s, 3.8 ps, 1.9%; branch 2 at q = (1/5, 1/5, 1/9), ×12, 18 cm⁻¹, 2.4 km/s, 1.8 ps, 1.9%; branch 5 at q = (1/5, 0, 0), ×6, 18 cm⁻¹, 2.8 km/s, 1.8 ps, 1.6%; branch 1 at q = (2/5, 0, 1/9), ×12, 18 cm⁻¹, 2.5 km/s, 1.4 ps, 1.5%; branch 3 at q = (0, 0, 1/9), ×2, 17 cm⁻¹, 2.9 km/s, 4.1 ps, 1.5%; branch 2 at q = (2/5, 1/5, 1/9), ×12, 20 cm⁻¹, 2.7 km/s, 1.1 ps, 1.5%; branch 1 at q = (2/5, 1/5, 1/9), ×12, 20 cm⁻¹, 2.6 km/s, 1.1 ps, 1.4%. The modes nearest Γ also stand for the longer waves that the mesh misses, so their shares, and those of the lowest frequencies, depend on the mesh. The four-phonon rates are sampled at random, so the lifetime and share of a mode that is scattered mostly that way can be far off.", "It would be 45% higher without four-phonon scattering, 1% higher with one isotope of each element, and 4% lower by relaxation times, which treat every collision as resisting the flow. Tunnelling between modes gives 43% of it, or 0.15 W/(m K), which is left out of the shares of the heat above. Our own correction for the longest sound waves, which phono3py's mesh samples poorly, gives 3% of the conductivity. In grains of 100 nm, whose walls scatter every phonon, it is 0.34 W/(m K), or 100% as much. That includes 0.15 W/(m K) of tunnelling, which was calculated again with the walls' scattering added to the modes' widths. Of the heat in those grains, tunnelling aside, half is carried below 76 cm⁻¹ and nine tenths below 227, and the lowest three branches carry 25%. With tunnelling, the conductivity within such a grain is 0.19 W/(m K) along a, 0.19 along b and 0.62 along c. Tunnelling isn't calculated again for the mean values without four-phonon scattering and with one isotope of each element, but is held at 0.15 W/(m K).", "By the fitted force constants, the lowest optical mode at Γ is 2 cm⁻¹, moving the atoms mostly along c, with 82% of its kinetic energy on Br (82% on Br2) and 17% on V (17% on V2); and the lowest mode of the waves that double the cell, at M, is 5 cm⁻¹, moving the atoms mostly along c, with 76% of its kinetic energy on Br (71% on Br2) and 16% on V (15% on V2). Under 40 cm⁻¹ the fit can be off by tens of cm⁻¹, and can hide a weak instability. A mode can be low because its atoms are heavy, so these shares needn't show which atom is held most loosely.", "At 600 K its phonons are strongly damped. Heat then also shifts their frequencies, which is left out, and can change the value by a third or more.", "In its harmonic spectrum, by frozen waves, a mode at Γ or on the zone's boundary is too soft, beside the calculation's noise, to be sure of its frequency or that it's real."]}, "run_times": {"this_property": ["Drawing of randomly displaced supercells: 2 s on 4 vCPUs (Intel Xeon).", "r²SCAN+U+rVV10 single point, 52 runs (spin-polarised): from 12 s (90 atoms, 1 k-point) to 71 s (150 atoms, 2 k-points) on 16 vCPUs, summing to 32 min.", "PBEsol+U single point (30 atoms, 16 k-points, spin-polarised): 32 s on 4 vCPUs (AMD EPYC).", "PBEsol+U single point (30 atoms, 45 k-points, spin-polarised): 30 s on 16 vCPUs (AMD EPYC).", "PBEsol+U relaxation (30 atoms, 16 k-points, spin-polarised, 6 steps): 24 s on 16 vCPUs (AMD EPYC).", "PBEsol+U single point with band energies, 2 runs (30 atoms, 45 k-points, spin-polarised): 52 s (bands at 35 k-points) and 2.0 min (bands at 84 k-points) on 16 vCPUs (AMD EPYC).", "PBEsol+U DFPT permittivity and Born charges with their ground state (30 atoms, 36 k-points, further k-points of its own for the field's response, spin-polarised): 1.8 min on 16 vCPUs (AMD EPYC).", "phono3py and FourPhonon, phonon Boltzmann transport with three-phonon scattering and randomly sampled four-phonon processes, after a fit of force constants to given forces (30 atoms, 225 three-phonon q-points): 4.0 min on 16 vCPUs (Intel Xeon).", "Together these used 11 vCPU-hours."]}}